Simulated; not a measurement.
{"title": "Dissociative adsorption, on bare anatase TiO₂(101): ZnEt₂ dissociates at its bond to Et", "sort": "dissociative adsorption", "process": "Steps of this sort occur in chemical vapour and atomic layer deposition. These molecules and this surface are one of many combinations that were calculated for comparison, and need not be a working process.", "equation": "ZnEt₂ → ZnEt* + Et*", "notation": "A star marks what is bound to the surface. Et is ethyl.", "surface": "bare anatase TiO₂(101)", "molecules": ["ZnEt₂, diethylzinc (DEZ)"], "series": [{"series": "on several surfaces: ZnEt₂ dissociates at its bond to Et", "what_changes": "the surface", "here": "bare anatase TiO₂(101)"}, {"series": "on bare anatase TiO₂(101): ZnEt₂ loses one Et after another, the first as it arrives from the gas", "what_changes": "the number of ligands already lost", "here": 0}], "method": {"slab": "The slab was cut from the bulk crystal, with 4 corrugated layers, of which the lowest is held. Its back is bare and relaxed. The cell has r²SCAN+rVV10's own lattice constants. For this record DFT relaxed all but the 36 held atoms of the slab's 144 (Ti₄₈O₉₆), in a periodic cell of 11.33 by 10.25 Å at 90° (1.16 nm²) that is 30 Å high. Any DFT that went into making the slab beforehand, as for its lattice constants, was done in our DFT code, another plane-wave PAW code.", "dft": "Plane-wave PAW DFT in VASP 6.6.1, with a cutoff of 500 eV, the Γ point alone, Gaussian smearing of 0.01 eV and a dipole correction. Each gas is one molecule in a box, at the same cutoff. The PAW datasets are VASP's C_GW_new, H_GW, O_GW_new, Ti_sv_GW and Zn_GW, whose projectors are applied in real space on slabs. Structures were converged on r²SCAN+rVV10's own forces, to 0.03 eV/Å unless a doubt says otherwise, by our optimiser, in which a learned potential only chooses the next point. Each energy is then a single point from a fresh start, with its total moment held at a whole number. Where a closed shell on a slab had orbitals that polarise easily, or a narrow gap, a start with opposed moments was tried too, and a triplet if that won, if the gap was narrow or, in r²SCAN+rVV10, if one atom had filled and empty levels close together. A molecule with a small gap was tried at other total moments. Other methods began from r²SCAN+rVV10's moments, and on a slab kept an open shell's total. The lowest state is given, and that search can miss a lower one. The values in HSE06-D3(BJ), rev-vdW-DF2 and RPBE are such single points on r²SCAN+rVV10's structures, and not those methods' own minima or saddles. RPBE has no dispersion term, so can put a state that dispersion binds, as it does a large adsorbed molecule, far too high. Short launches in RPBE start each run, seed its spins, and print the charges of r²SCAN+rVV10's orbitals, which they then hold still. Their energies and forces, of which VASP can warn, aren't used.", "search": "Paths were searched with the potential PET-MAD (PET-MAD-S 1.6, learned from r²SCAN without spin), with D3(BJ) added. From 10 choices of reacting atoms it relaxed 224 poses with the bonds half made, tried to climb from 32 of them to saddles, and drove the bonds from 20 other starts, and found 38 paths, repeats included. The choices were of these sorts: with the molecule's Zn brought to an O atom bonded to two Ti, and its C to a Ti atom bonded to five O, across the bond between those; with the molecule's Zn brought to an O atom bonded to two Ti, and its C to a Ti atom bonded to five O; with the molecule's Zn brought to an O atom bonded to three Ti, and its C to a Ti atom bonded to five O, across the bond between those; with the molecule's Zn brought to an O atom bonded to three Ti, and its C to a Ti atom bonded to five O. A second learned potential made 173 further searches for saddles and relaxed 200 poses of the adsorbed gas. 5 of the lowest paths were then tried in DFT. A path, or another reaction altogether, may exist."}, "known_errors": ["This sort of step missed our check against measurements. Against 2 measured activation energies of water's and methanol's sticking on Si(001), with zero-point terms added, r²SCAN+rVV10 was off by 0.45 eV on average (123% of their mean size), and too low in each. On the same structures the error was 0.27 eV (74%) in HSE06-D3(BJ), 0.33 eV (92%) in rev-vdW-DF2, 0.15 eV (40%) in RPBE. An apparent activation energy of sticking is only a rough measure of the saddle's energy from the gas. No precursor was checked. These checks, and any counts of repeated searches, are from calculations in our DFT code, another code. On our DFT code's structures for 81 cases, VASP's barriers and energies differed from that code's by a mean 0.016 eV in r²SCAN+rVV10 (1.4% of their mean size), by 0.009 eV or less in HSE06-D3(BJ) and RPBE (under 1%), and by 0.031 eV in rev-vdW-DF2 (3%). In the 38 quickest of 64 cases that were repeated whole, r²SCAN+rVV10's values differed by a median 0.013 eV (1%). But three of those searches ended with another path or site, and had values up to fourfold, or 1.5 eV, apart.", "In 97 random steps of this kind, searched with one potential, a second search with twice the tries found a path more than 0.1 eV lower, or one with no barrier, in 16, where barriers averaged 0.9 eV. Three slower ones hadn't ended, and neither search can find a mechanism that wasn't among its routes.", "In our DFT code, a finer k-mesh moved barriers and reaction energies by under 0.01 eV on average (under 1%), and by 0.17 eV at most.", "Energies are electronic ones, extrapolated to no smearing, with no zero-point, thermal or entropy terms and no spin–orbit coupling. They hold for this slab and coverage, and the slab's size wasn't varied for this case."], "reacting_bonds": {"where_the_product's_search_began": "with the molecule's Zn brought to an O atom bonded to two Ti, and its C to a Ti atom bonded to five O, across the bond between those", "bonds_to_form": ["Zn145–O139", "C147–Ti133"], "bonds_to_break": ["Zn145–C147"], "bonds_free_to_break_or_stay": ["O139–Ti133"]}, "outcome": "No path for this step was found, so the barrier is unknown. One search ended thus: “The search hadn't ended after 143 DFT calculations.” The product is the lowest that a separate search with the potential found, relaxed by DFT.", "values": [{"quantity": "barrier", "definition": "No path was found.", "eV": null}, {"quantity": "adsorption energy", "definition": "The energy of the adsorbed complex less that of the reactants apart. It's negative where the gas binds, before it reacts. Only places near the reacting sites were searched.", "eV": {"r²SCAN+rVV10": -1.03, "HSE06-D3(BJ)": -1.11, "rev-vdW-DF2": -0.75, "RPBE": 0.43}, "agreement": "The slab's 3 methods with dispersion agree on the sign, and span 0.36 eV, or 35% of r²SCAN+rVV10's value. RPBE, without dispersion, has the opposite sign to r²SCAN+rVV10."}, {"quantity": "reaction energy", "definition": "The energy of the surface after the step less that of the reactants apart. It's negative where the step releases energy.", "eV": {"r²SCAN+rVV10": -1.06, "HSE06-D3(BJ)": -1.13, "rev-vdW-DF2": -0.59, "RPBE": 0.83}, "agreement": "The slab's 3 methods with dispersion agree on the sign, and span 0.54 eV, or 51% of r²SCAN+rVV10's value. RPBE, without dispersion, has the opposite sign to r²SCAN+rVV10."}], "notes": ["HSE06-D3(BJ)'s exact exchange is on VASP's coarser grid (PRECFOCK = Fast). "], "states": {"about": "All of these are r²SCAN+rVV10's, unless a key names another method. An atom's number is its place in the cell, and a bonded neighbour is any atom within about 1.3 times the sum of the covalent radii, which at a saddle can be a mere contact. Energies count from the surface before the step, with any arriving gas far away. A slab's gap and edges are those of the whole thin slab at its k-points, surface states and underside included, so they aren't the material's own. Where a molecule has no bound empty level, its LUMO is a state of its box. The dipole is the whole cell's, and is positive where its positive end is on top. Bader's charges are from VASP's smooth valence density, in basins that critic2 found, and in tests lay up to 0.23 e from those of our DFT code (about 6% of Si's, and 10% of H's). ", "in_order": [{"state": "the surface before the step", "is": "a minimum", "lengths_Å": {"O139–Ti133": 1.82}, "bonded_neighbours_Å": {"Ti133": "O109 1.77, O139 1.82, O128 1.97, O127 1.97, O123 2.03", "O139": "Ti133 1.82, Ti115 1.83"}, "bader_charges_e": {"Ti133": 2.27, "O139": -1.03}, "gap_eV": {"r²SCAN+rVV10": 2.89, "HSE06-D3(BJ)": 4.04}, "band_edges_from_the_vacuum_eV": {"r²SCAN+rVV10": {"highest_filled": -7.86, "lowest_empty": -4.97}, "HSE06-D3(BJ)": {"highest_filled": -8.58, "lowest_empty": -4.55}}, "dipole_e_Å": 0.0}, {"state": "the arriving gas", "is": "a molecule of ZnC₄H₁₀", "lengths_Å": {"Zn145–C147": 1.93}, "bonded_neighbours_Å": {"Zn145": "C147 1.93, C154 1.93", "C147": "H151 1.10, H152 1.10, C146 1.53, Zn145 1.93"}, "bader_charges_e": {"Zn145": 0.74, "C147": -0.27}, "homo_lumo_gap_eV": {"r²SCAN+rVV10": 5.14, "HSE06-D3(BJ)": 5.56}}, {"state": "the adsorbed complex", "is": "a minimum off the path, the lowest that was found with the gas whole, which may lie at another site", "energy_eV": -1.03, "lengths_Å": {"Zn145–C147": 1.95, "Zn145–O139": 2.32, "H149–Ti133": 2.32}, "bonded_neighbours_Å": {"Ti133": "O109 1.79, O139 1.85, O128 1.96, O127 1.97, O123 2.02", "O139": "Ti133 1.85, Ti115 1.87", "Zn145": "C147 1.95, C154 1.96", "C147": "H152 1.10, H151 1.10, C146 1.53, Zn145 1.95", "H149": "C146 1.10"}, "bader_charges_e": {"Ti133": 2.28, "O139": -1.1, "Zn145": 0.85, "C147": -0.29, "H149": -0.08, "sum over the atoms from the gas": 0.07}, "gap_eV": {"r²SCAN+rVV10": 0.93, "HSE06-D3(BJ)": 1.81}, "dipole_e_Å": 0.08}, {"state": "the surface after the step", "is": "a minimum", "energy_eV": -1.06, "lengths_Å": {"Zn145–O139": 2.0, "C147–Ti133": 2.1, "Zn145–C147": 3.74, "O139–Ti133": 1.94}, "bonded_neighbours_Å": {"Ti133": "O139 1.94, O128 1.96, O127 1.98, O123 1.99, O109 2.13, C147 2.10", "O139": "Ti115 1.87, Ti133 1.94, Zn145 2.00", "Zn145": "C154 1.96, O139 2.00, O140 2.01", "C147": "H151 1.10, H152 1.10, C146 1.51, Ti133 2.10"}, "bader_charges_e": {"Ti133": 2.23, "O139": -1.16, "Zn145": 1.04, "C147": -0.31, "sum over the atoms from the gas": 0.36}, "gap_eV": {"r²SCAN+rVV10": 1.28, "HSE06-D3(BJ)": 2.27}, "band_edges_from_the_vacuum_eV": {"r²SCAN+rVV10": {"highest_filled": -5.97, "lowest_empty": -4.69}, "HSE06-D3(BJ)": {"highest_filled": -6.6, "lowest_empty": -4.32}}, "dipole_e_Å": 0.17, "other_bonds_since_the_reactants": "O140–Zn145 formed"}]}, "structures": {"about": "Positions in Å of the reacting groups and the atoms that hold them, with the vacuum along +z. The slab is periodic in its plane, so two bonded atoms may be printed a cell apart. The minima and saddles are r²SCAN+rVV10's.", "the surface before the step": "O109 1.89 1.97 16.43; Ti115 1.89 3.79 17.39; O123 1.89 -0.94 17.39; O127 0.00 0.51 18.15; O128 3.77 0.51 18.15; Ti133 1.89 1.02 17.93; O139 1.89 2.62 18.80; O140 5.66 2.62 18.80", "the surface after the step": "O109 1.78 2.06 16.48; Ti115 1.86 3.78 17.32; O123 1.89 -0.89 17.39; O127 -0.04 0.53 18.15; O128 3.82 0.52 18.12; Ti133 1.90 0.90 18.27; O139 2.18 2.73 18.85; O140 5.45 2.65 18.81; Zn145 3.83 3.46 19.69; C146 3.01 0.81 21.16; C147 1.86 0.35 20.30; H148 2.93 0.45 22.20; H149 3.98 0.46 20.78; H150 3.05 1.91 21.24; H151 0.90 0.72 20.68; H152 1.80 -0.75 20.25; C153 2.40 5.18 21.57; C154 3.79 4.95 20.96; H155 2.00 4.27 22.02; H156 2.42 5.95 22.35; H157 1.68 5.51 20.81; H158 4.18 5.89 20.55; H159 4.51 4.69 21.74"}, "run_times": ["search for the step's paths with the learned potential PET-MAD and D3(BJ) (159 atoms): 4,941 s on 16 vCPUs (AMD EPYC).", "first guesses at the step's saddles with the learned potential PET-MAD and D3(BJ) (159 atoms): 718 s on 16 vCPUs (AMD EPYC).", "searches for saddles and their ends with a learned potential, and not DFT, 3 runs (159 atoms): 40 to 183 s each on one shared H100.", "turning groups about their bonds, with no energies: 2 s on 4 vCPUs (AMD EPYC).", "relaxations with a learned potential, and not DFT, 2 runs (159 atoms): 58 to 68 s each on one shared H100.", "checks of the proposed structures with the learned potential PET-MAD and D3(BJ), 2 runs (159 atoms): 26 to 302 s each on 8 vCPUs (AMD EPYC, Intel Xeon).", "r²SCAN+rVV10 relaxation in VASP, with the learned potential PET-MAD choosing the steps, 10 runs (144 to 159 atoms): 929 to 18,603 s each on 32 vCPUs (AMD EPYC, Intel Xeon).", "r²SCAN+rVV10 single point in VASP, after a rough start in RPBE, 9 runs (144 to 159 atoms): 619 to 2,912 s each on 32 vCPUs (AMD EPYC, Intel Xeon).", "r²SCAN+rVV10 relaxation of a molecule in VASP, with the learned potential PET-MAD choosing the steps, 3 runs (15 atoms): 373 to 7,446 s each on 8 vCPUs (AMD EPYC).", "r²SCAN+rVV10 single point of a molecule in VASP, after a rough start in RPBE (15 atoms): 295 s on 8 vCPUs (AMD EPYC).", "r²SCAN+rVV10 search for saddles and their ends in VASP, with the learned potential PET-MAD choosing the steps (159 atoms): 87,106 s on 32 vCPUs (AMD EPYC).", "search for the lowest product with the learned potential PET-MAD and D3(BJ) (159 atoms): 563 s on 16 vCPUs (AMD EPYC).", "rev-vdW-DF2 single point of a molecule in VASP, after a rough start in RPBE (15 atoms): 184 s on 8 vCPUs (AMD EPYC).", "RPBE single point of a molecule in VASP, after a rough start in RPBE (15 atoms): 129 s on 8 vCPUs (AMD EPYC).", "HSE06-D3(BJ) single point of a molecule in VASP, after a rough start in RPBE (15 atoms): 168 s on 8 vCPUs (AMD EPYC).", "rev-vdW-DF2 single point in VASP, after a rough start in RPBE, 3 runs (144 to 159 atoms): 391 to 1,460 s each on 16 vCPUs (AMD EPYC, Intel Xeon).", "RPBE single point in VASP, after a rough start in RPBE, 3 runs (144 to 159 atoms): 485 to 1,236 s each on 16 vCPUs (Intel Xeon).", "HSE06-D3(BJ) single point in VASP, after a rough start in RPBE, 3 runs (144 to 159 atoms): 2,299 to 2,692 s each on 32 vCPUs (AMD EPYC, Intel Xeon).", "r²SCAN+rVV10 force constants by finite differences in VASP, 3 runs (144 to 159 atoms): 7,558 to 19,456 s each on 32 vCPUs (AMD EPYC).", "r²SCAN+rVV10 force constants by finite differences in VASP (15 atoms): 5,890 s on 8 vCPUs (Intel Xeon)."]}